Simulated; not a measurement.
{"material": "amorphous SiO₂/largely crystalline HfO₂ with an oxide layer of 50% Ga and 50% Tc", "family": "dipole layers between amorphous silica and largely crystalline hafnia", "design": {"dopant": "Ga", "codopant": "Tc", "share": 50}, "added_cations_1e14_per_cm2": {"Ga": 3.63, "Tc": 3.63}, "method": "Learned potentials made this structure. NEP89 quenched the two films, and PET-MAD relaxed them, and then, with every mass set to 25 u, melted the middle of the stack at 5000 K, held it at 3200 K for 4.5 ps, cooled it to 1400 K in 9 ps and then to 100 K, and relaxed it. r²SCAN at 500 eV (PAW, Γ point, dipole correction) then relaxed it for up to 12 steps, towards 0.12 eV/Å. Atoms tagged 0 stayed where the potentials put them, and those tagged 2 moved as one body. The undoped stacks' and crystalline oxides' values were calculated beforehand in the DFT code, with the same PAW files. A threshold shift is the vacuum step of a blank, which is the same stack with a layer of HfO₂, less this stack's. In trials with Tc alone, no chain of bonds joined the silica to the hafnia in 8 of 11 cells. The shift of such a cell is that of two separate faces with the oxide between them, and not of a bonded gate stack.", "check_against_measurements": "This method missed its check: for six elements, differences between mean shifts were 0.32 V off, where 0.25 was allowed and predicting no change gives 0.44. That supports a large change's direction, and not its size. The other quantities are unchecked. No measured shift was compared for Ga. No measured shift was compared for Tc.", "limits": "There is no silicon channel, gate metal or fixed charge, and the layer was put at the interface by hand. The potentials have no explicit long-range electrostatics. PET-MAD's energies favour large dipoles more than r²SCAN's do, so it probably exaggerates differences between layers. The slab's free faces can set its gap. The melt's height is fixed by an assumed volume for each oxide, which the added thickness mostly repeats.", "note": "This is one small glass. Its step scatters from glass to glass by 0.6 to 1.2 V, depending on the layer, so only the mean of many is a prediction. A state's shares are as the DFT code divides it among the atoms, and another division would give other shares.", "zero_of_the_shifts": "The blank only adds HfO₂ to HfO₂, which should shift nothing, yet its vacuum step lies 0.26 ± 0.05 V from that of the stack with no layer, for an unknown cause. So the zero of these shifts is unsure by about that much, and those from the blank were mostly more negative than the measured ones. This layer's mean shift is negative from the blank and positive from the stack with no layer, so the calculation doesn't show which way it moves a threshold.", "threshold_shift_of_all_cells_V": {"mean": -0.066, "standard_error": 0.079, "cells": 108, "mean_from_the_stack_with_no_layer": 0.228}, "r2SCAN": {"vacuum_step_hafnia_less_silica_eV": -1.958, "slab_gap_eV": 0.902, "highest_filled_state_shares": {"O": 0.96, "Si": 0.03, "Hf": 0.0, "Ga": 0.01, "Tc": 0.0}, "lowest_empty_state_shares": {"O": 0.48, "Si": 0.01, "Hf": 0.02, "Ga": 0.0, "Tc": 0.5}, "threshold_shift_V": 0.433, "largest_force_left_eV_per_angstrom": 0.623, "dopants": {"Ga": {"effective_coordination_number": 3.93, "oxygen_bond_angstrom": 1.865, "share_of_its_oxygens_on_Si": 0.53, "share_of_its_oxygens_on_Hf": 0.47}, "Tc": {"effective_coordination_number": 4.13, "oxygen_bond_angstrom": 1.742, "share_of_its_oxygens_on_Si": 0.17, "share_of_its_oxygens_on_Hf": 0.39}}, "Si_O_Si_bridges": 39, "oxygens_on_one_Si": 18, "O_O_bonds": 0}, "structure_from_the_learned_potentials": {"cell_angstrom": [10.5, 10.5, 30.0], "elements": "O Si Si O O O Si O O O O Si O Si Si O Si Si O O O Si Si O O O O O O O O O Si O O O Si Si O O O Si O O O O Si O Si O Si O O O O Si O O Si Si O O Si Si O O Si O Si O O O Hf O O Hf O O Hf O O O Hf Hf Hf O O Hf O O Hf O O Hf O O O Hf O O O O O O Hf Hf O O O O O O O O O O O Hf Hf O O O O O O Hf Hf O O Hf O O Hf Hf Hf O O O O Hf O Hf Hf Hf O O O O Ga O O O O Ga O O O Tc O O O O O O O Ga Ga Tc O Tc Tc O", "tags": "1101111001111010111110111011011110010100000000110000011001111100100100001221221122211221221112221111111221112112122212211121221222112222211112211111111111111111111111111111", "positions_angstrom": [[1.604, 2.739, 9.507], [2.088, 8.223, 9.106], [0.545, 3.571, 8.631], [1.022, 1.558, 12.082], [9.98, 4.101, 9.832], [1.169, 0.722, 14.859], [3.89, 10.009, 10.546], [4.433, 6.752, 5.044], [5.133, 9.379, 5.54], [8.364, 9.975, 10.55], [4.861, 5.486, 9.278], [8.913, 6.807, 11.164], [1.286, 9.809, 16.904], [8.955, 9.348, 6.68], [8.161, 9.519, 12.107], [5.259, 4.156, 5.1], [4.919, 4.388, 13.965], [0.416, 0.51, 16.294], [1.236, 5.876, 19.069], [5.377, 2.35, 9.77], [8.854, 6.742, 9.497], [8.358, 6.497, 7.934], [1.224, 7.823, 11.839], [3.987, 9.293, 11.957], [2.728, 0.648, 10.392], [4.256, 7.725, 7.481], [1.117, 8.514, 10.352], [6.489, 4.8, 14.481], [6.817, 6.023, 7.858], [7.177, 1.807, 14.341], [4.396, 10.045, 14.462], [6.828, 10.01, 12.949], [5.972, 0.965, 9.109], [9.848, 2.943, 7.657], [9.446, 10.3, 7.894], [7.961, 7.905, 11.861], [4.066, 5.213, 5.478], [1.312, 1.448, 10.506], [5.896, 3.523, 7.51], [5.955, 1.586, 5.585], [10.474, 4.151, 5.367], [6.244, 3.152, 5.964], [1.408, 8.662, 7.718], [2.59, 8.597, 5.477], [10.284, 9.016, 5.755], [8.441, 7.936, 7.254], [8.572, 4.053, 10.645], [10.373, 0.974, 9.861], [6.064, 0.06, 6.198], [7.864, 3.404, 5.778], [1.165, 8.214, 6.184], [2.559, 4.74, 5.03], [1.379, 4.453, 7.534], [7.589, 1.2, 8.951], [1.484, 8.985, 12.983], [1.242, 4.994, 5.982], [0.971, 6.608, 6.013], [2.472, 6.632, 9.007], [5.959, 9.48, 14.234], [8.965, 0.373, 9.345], [5.425, 10.425, 10.222], [7.2, 4.28, 9.702], [9.262, 3.897, 6.442], [3.867, 6.323, 8.271], [2.51, 6.889, 12.107], [5.434, 0.229, 7.698], [4.122, 8.143, 5.883], [10.353, 6.996, 11.866], [6.134, 4.733, 8.572], [9.126, 5.378, 7.084], [7.634, 10.082, 6.041], [3.843, 5.244, 7.077], [2.437, 10.012, 20.797], [5.606, 7.506, 23.153], [5.605, 10.229, 22.96], [0.631, 2.016, 19.373], [9.106, 7.505, 23.152], [7.358, 5.019, 24.914], [3.11, 9.836, 16.031], [0.341, 6.112, 21.378], [9.108, 10.228, 22.96], [0.355, 2.578, 24.964], [9.106, 3.726, 24.541], [7.387, 1.924, 19.491], [8.685, 9.901, 20.875], [3.855, 5.02, 24.914], [9.104, 2.255, 23.152], [5.404, 4.914, 20.898], [3.855, 7.828, 24.966], [7.355, 2.578, 24.97], [9.325, 4.803, 20.796], [3.625, 3.767, 20.652], [8.13, 6.987, 15.502], [9.107, 8.975, 24.543], [0.356, 7.827, 24.966], [0.356, 10.27, 24.917], [7.994, 2.776, 11.467], [4.048, 2.06, 19.638], [2.351, 0.835, 19.298], [6.618, 8.275, 18.435], [9.942, 8.451, 20.241], [0.732, 3.6, 20.658], [7.55, 4.898, 17.113], [0.355, 5.02, 24.914], [2.106, 3.725, 24.541], [3.665, 7.956, 13.341], [0.263, 0.634, 20.872], [3.763, 1.022, 21.321], [7.356, 10.268, 24.917], [3.952, 8.883, 20.358], [5.744, 6.237, 19.464], [9.107, 4.979, 22.957], [6.704, 9.878, 15.661], [2.106, 10.228, 22.96], [5.606, 4.98, 22.958], [5.606, 2.254, 23.154], [7.441, 8.444, 21.051], [5.606, 3.726, 24.541], [7.355, 6.39, 23.441], [10.323, 7.734, 17.546], [3.271, 1.444, 16.486], [3.78, 6.188, 21.313], [2.106, 2.254, 23.152], [5.955, 3.155, 20.105], [3.856, 2.578, 24.967], [3.855, 1.139, 23.442], [6.489, 10.051, 17.631], [7.356, 7.827, 24.968], [2.105, 4.979, 22.958], [2.106, 8.975, 24.542], [5.562, 0.944, 18.82], [7.416, 5.559, 21.262], [0.355, 6.39, 23.44], [5.607, 8.976, 24.543], [0.354, 1.139, 23.441], [2.105, 7.506, 23.15], [3.856, 10.269, 24.918], [8.128, 0.041, 18.96], [2.471, 3.054, 18.378], [2.098, 5.095, 20.838], [9.034, 3.073, 19.63], [7.355, 1.14, 23.443], [3.855, 6.39, 23.44], [4.551, 7.797, 18.818], [4.386, 3.284, 15.044], [7.332, 1.812, 17.161], [4.016, 5.729, 14.238], [9.41, 10.023, 12.969], [3.469, 6.323, 16.026], [2.906, 7.937, 15.289], [9.314, 0.295, 15.763], [3.467, 8.972, 9.395], [5.618, 7.914, 13.966], [6.172, 3.017, 11.248], [9.042, 6.219, 19.378], [9.167, 3.109, 15.484], [7.561, 1.094, 21.286], [0.328, 7.417, 19.091], [4.476, 9.381, 17.417], [1.706, 8.487, 19.37], [3.32, 6.718, 17.804], [4.842, 3.534, 17.638], [8.487, 5.319, 11.643], [5.128, 3.814, 12.487], [5.497, 6.59, 16.463], [7.418, 7.106, 19.809], [0.607, 0.144, 13.15], [6.954, 5.862, 15.869], [2.502, 4.591, 16.205], [8.224, 1.746, 15.636], [3.439, 3.186, 16.737], [0.181, 1.629, 17.456]]}, "structure_after_r2SCAN": {"cell_angstrom": [10.5, 10.5, 30.0], "elements": "O Si Si O O O Si O O O O Si O Si Si O Si Si O O O Si Si O O O O O O O O O Si O O O Si Si O O O Si O O O O Si O Si O Si O O O O Si O O Si Si O O Si Si O O Si O Si O O O Hf O O Hf O O Hf O O O Hf Hf Hf O O Hf O O Hf O O Hf O O O Hf O O O O O O Hf Hf O O O O O O O O O O O Hf Hf O O O O O O Hf Hf O O Hf O O Hf Hf Hf O O O O Hf O Hf Hf Hf O O O O Ga O O O O Ga O O O Tc O O O O O O O Ga Ga Tc O Tc Tc O", "tags": "1101111001111010111110111011011110010100000000110000011001111100100100001221221122211221221112221111111221112112122212211121221222112222211112211111111111111111111111111111", "positions_angstrom": [[1.615, 2.751, 9.501], [2.056, 8.13, 9.085], [0.545, 3.571, 8.631], [1.336, 1.36, 11.999], [9.975, 4.097, 9.831], [1.506, 0.395, 14.743], [3.852, 9.966, 10.466], [4.433, 6.752, 5.044], [5.133, 9.379, 5.54], [8.453, 9.825, 10.445], [4.866, 5.496, 9.286], [9.035, 6.678, 11.139], [1.535, 9.542, 16.837], [8.955, 9.348, 6.68], [8.347, 9.497, 12.03], [5.259, 4.156, 5.1], [5.026, 4.222, 13.826], [0.688, 0.209, 16.142], [1.459, 5.262, 18.73], [5.325, 2.232, 9.752], [8.872, 6.7, 9.492], [8.358, 6.497, 7.934], [1.285, 7.597, 11.724], [3.788, 9.548, 12.01], [2.706, 0.529, 9.983], [4.256, 7.725, 7.481], [1.049, 8.402, 10.316], [6.603, 4.653, 14.227], [6.817, 6.023, 7.858], [7.447, 1.63, 14.233], [4.625, 9.95, 14.425], [6.953, 9.951, 12.771], [5.964, 0.878, 9.111], [9.848, 2.943, 7.657], [9.446, 10.3, 7.894], [8.315, 7.861, 11.955], [4.066, 5.213, 5.478], [1.373, 1.388, 10.389], [5.896, 3.523, 7.51], [5.955, 1.586, 5.585], [10.474, 4.151, 5.367], [6.244, 3.152, 5.964], [1.408, 8.662, 7.718], [2.59, 8.597, 5.477], [10.284, 9.016, 5.755], [8.441, 7.936, 7.254], [8.57, 3.997, 10.632], [10.352, 1.015, 9.885], [6.064, 0.06, 6.198], [7.864, 3.404, 5.778], [1.165, 8.214, 6.184], [2.559, 4.74, 5.03], [1.379, 4.453, 7.534], [7.576, 1.158, 9.005], [1.439, 8.683, 12.94], [1.242, 4.994, 5.982], [0.971, 6.608, 6.013], [2.408, 6.545, 8.922], [6.122, 9.338, 14.028], [8.982, 0.364, 9.329], [5.416, 10.289, 10.182], [7.166, 4.208, 9.711], [9.262, 3.897, 6.442], [3.867, 6.323, 8.271], [2.7, 6.822, 11.871], [5.434, 0.229, 7.698], [4.122, 8.143, 5.883], [10.547, 6.588, 11.718], [6.134, 4.733, 8.572], [9.126, 5.378, 7.084], [7.634, 10.082, 6.041], [3.843, 5.244, 7.077], [2.828, 9.554, 20.455], [6.044, 7.016, 22.798], [6.043, 9.739, 22.605], [1.021, 1.643, 19.134], [9.543, 7.015, 22.797], [7.795, 4.529, 24.559], [3.37, 9.624, 15.963], [0.76, 5.72, 21.03], [9.546, 9.738, 22.605], [0.793, 2.088, 24.609], [9.544, 3.236, 24.186], [7.805, 1.559, 19.177], [9.158, 9.488, 20.467], [4.293, 4.53, 24.56], [9.542, 1.765, 22.797], [5.829, 4.504, 20.554], [4.293, 7.338, 24.612], [7.793, 2.088, 24.615], [9.776, 4.391, 20.482], [4.055, 3.323, 20.377], [8.327, 6.912, 14.89], [9.545, 8.485, 24.188], [0.794, 7.337, 24.611], [0.794, 9.78, 24.562], [8.03, 2.693, 11.43], [4.444, 1.634, 19.362], [2.748, 0.43, 18.99], [7.031, 7.922, 18.173], [10.008, 8.176, 19.112], [1.111, 3.134, 20.531], [8.045, 4.876, 16.649], [0.792, 4.53, 24.56], [2.544, 3.235, 24.186], [3.72, 7.944, 13.13], [0.671, 0.092, 20.538], [4.21, 0.532, 20.978], [7.793, 9.778, 24.562], [4.331, 8.45, 19.946], [6.206, 5.817, 19.106], [9.545, 4.489, 22.602], [6.998, 9.562, 15.4], [2.544, 9.738, 22.605], [6.044, 4.49, 22.603], [6.044, 1.764, 22.799], [7.982, 7.998, 20.782], [6.044, 3.236, 24.186], [7.793, 5.9, 23.086], [11.09, 7.082, 16.952], [3.568, 1.235, 16.424], [4.184, 5.745, 20.932], [2.544, 1.764, 22.797], [6.367, 2.733, 19.84], [4.294, 2.088, 24.612], [4.293, 0.649, 23.088], [6.848, 9.674, 17.356], [7.794, 7.337, 24.613], [2.543, 4.489, 22.603], [2.544, 8.485, 24.187], [5.965, 0.656, 18.426], [7.862, 5.162, 20.914], [0.793, 5.9, 23.085], [6.044, 8.486, 24.188], [0.792, 0.649, 23.086], [2.543, 7.016, 22.795], [4.294, 9.779, 24.563], [8.483, -0.278, 18.57], [2.69, 2.787, 18.262], [2.502, 4.636, 20.46], [9.473, 2.676, 19.358], [7.793, 0.65, 23.088], [4.293, 5.9, 23.085], [4.981, 7.346, 18.463], [4.584, 3.128, 14.961], [7.831, 1.815, 16.93], [4.092, 5.528, 14.109], [9.538, 10.171, 12.862], [3.441, 6.092, 15.763], [3.055, 7.788, 15.104], [9.591, 0.041, 15.599], [3.49, 8.69, 9.556], [5.682, 7.824, 13.611], [6.221, 2.914, 11.14], [9.469, 5.795, 19.0], [9.656, 2.87, 15.08], [8.002, 0.627, 20.93], [0.66, 6.895, 18.591], [4.815, 9.023, 17.2], [1.952, 7.855, 19.348], [3.604, 6.357, 17.529], [5.03, 3.394, 17.527], [8.433, 5.261, 11.631], [5.122, 3.638, 12.361], [5.875, 6.507, 16.222], [7.866, 6.726, 19.482], [0.831, -0.048, 13.027], [7.248, 5.783, 15.485], [2.592, 4.283, 16.066], [8.641, 1.594, 15.394], [3.65, 2.986, 16.613], [0.48, 1.394, 17.23]]}, "run_times": ["melt and quench of 2 cells with the learned potential PET-MAD, 64 runs (172 atoms): 3,094 to 6,171 s each on 4 vCPUs (AMD EPYC, Intel Xeon).", "r²SCAN relaxation, 128 runs (172 atoms): 133 to 1,219 s each on 16 vCPUs (AMD EPYC, Intel Xeon).", "HSE06 single point, 4 runs (172 atoms): 680 to 1,584 s each on 16 vCPUs (AMD EPYC, Intel Xeon)."]}